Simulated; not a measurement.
{"formula": "Ca3Si2O7", "space_group": "P2_1/c", "property": "surface energy and band edges", "of": {"face": "(0 0 1)", "termination": "O, with Ca at 0.75 Å and SiO2 at 1.52 Å beneath it as cut"}, "method": {"name": "r²SCAN on a slab, with HSE06 for the band edges that are marked so", "program": "dft", "known_error": "In our tests on ten faces, ionisation energies were on average 0.4 eV off in HSE06 and 0.8 in r²SCAN, and up to 1.1 and 1.7 too low (MgO), and seven faces' affinities 0.3 and 0.4 eV off on average, and up to 0.9 and 1.2; the surface energy is untested."}, "notes": ["The band edges are the crystal's own, and leave out the face's states in the gap.", "The cut isn't flat, but goes round some atoms.", "The cut breaks 20.0 Ca–O (2.28 to 2.93 Å) bonds per nm², for the two new faces together.", "The slab is bare and stoichiometric. A learned potential (PET-OMat) chose its cut and starting positions, from which r²SCAN relaxed it, with its middle held. A reconstruction may have been missed.", "The remaining notes are on the crystal's structure and ground state.", "The gap in r²SCAN is typically 20 to 30% too narrow, by our tests."], "caution": "Some of these results are doubtful; see the notes after them.", "structure": {"cell": {"a": 7.859, "b": 8.89, "c": 10.56, "beta": 119.5}, "sites": [["Ca", "4e", 0.2094, 0.0751, 0.1684], ["Ca", "4e", 0.285, 0.0929, 0.8411], ["Ca", "4e", 0.2896, 0.5587, 0.0089], ["Si", "4e", 0.0161, 0.2156, 0.4102], ["Si", "4e", 0.4324, 0.734, 0.296], ["O", "4e", 0.0266, 0.1036, 0.9015], ["O", "4e", 0.0671, 0.163, 0.5729], ["O", "4e", 0.1568, 0.1415, 0.3569], ["O", "4e", 0.21, 0.6542, 0.2029], ["O", "4e", 0.4213, 0.6021, 0.857], ["O", "4e", 0.451, 0.1021, 0.089], ["O", "4e", 0.4924, 0.2391, 0.3217]], "relaxed_in": "r²SCAN", "starting_structure": "a measured one from the Crystallography Open Database", "slab": {"atoms": 144, "thickness_A": 27.6, "surface_cell": {"a": 7.86, "b": 8.89, "gamma": 90.0}}}, "values": {"surface_energy_J_per_m2": 0.96, "ionisation_energy_eV": 6.16, "electron_affinity_eV": 1.07, "ionisation_energy_hse06_eV": 6.92, "electron_affinity_hse06_eV": 0.75, "gap_at_face_eV": 4.25, "filled_surface_states_above_valence_top_eV": 0.62, "empty_surface_states_below_conduction_bottom_eV": 0.22, "tensile_surface_stress_averaged_over_directions_N_per_m": 1.3, "outer_atoms_move_out_from_slab_middle_A": {"O": -0.5}}, "ground_state": {"method": "r²SCAN", "program": "dft", "energy_above_hull_meV_per_atom": 5, "magnetic_order": "none"}, "notes_on_the_results": {"notes": ["The lowest of the face's empty states lies only 1.28 eV under the vacuum level, and so may reach well outside the face."]}, "run_times": {"this_property": ["The learned potential PET-OMat, first guess at the structure, which DFT may not use (48 atoms): 12 s on 4 vCPUs (Intel Xeon).", "The learned potential PET-OMat, screening and relaxations of candidate slabs, 4 runs: from 5.2 min (at most 128 atoms, 1 face) to 14 min (at most 200 atoms, 6 faces) on 16 vCPUs (AMD EPYC), summing to 34 min.", "r²SCAN relaxation in a fixed cell, 8 runs (cell with vacuum): from 4.4 min (96 atoms, 6 k-points, 7 steps) to 21 min (144 atoms, 6 k-points, 11 steps) on 16 vCPUs, summing to 82 min.", "r²SCAN single point, 14 runs: from 9 s (48 atoms, 3×3×3 k-mesh) to 3.7 min (144 atoms, 9 k-points, cell with vacuum) on 16 vCPUs (AMD EPYC), summing to 20 min.", "r²SCAN single point with band energies, 4 runs (144 atoms, 9 k-points, cell with vacuum): from 7.8 min (bands at 17 k-points) to 24 min (bands at 20 k-points) on 16 vCPUs (AMD EPYC), summing to 62 min.", "r²SCAN single point with band energies, 2 runs (48 atoms, 12 k-points, bands at 1 k-point): 22 to 23 s each on 4 vCPUs (AMD EPYC).", "HSE06 single point, 2 runs: 2.7 min (48 atoms, 12 k-points) and 64 min (96 atoms, 4 k-points, cell with vacuum) on 16 vCPUs (AMD EPYC).", "HSE06 single point, 2 runs (96 atoms, 4 k-points, cell with vacuum): 86 min to 1.7 h each on 32 vCPUs (AMD EPYC).", "Together these used 171 vCPU-hours.", "These runs were for 4 cuts of its faces together."]}}